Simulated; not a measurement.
{"formula": "La2ZnSn2", "space_group": "C2/m", "property": "band gap", "method": {"name": "HSE06, without phonons or spin–orbit coupling, but for the values that name the coupling", "program": "dft", "known_error": "In our tests HSE06 closed several narrow gaps, of up to 0.3 eV, and an optical one of 0.75 eV. A zero can also be false where the real crystal has a lower symmetry."}, "values": {"band_gap_eV": 0.0, "band_gap_with_spin_orbit_eV": 0.0}, "structure": {"cell": {"a": 12.041, "b": 4.692, "c": 11.76, "beta": 120.63}, "sites": [["La", "4i", 0.0613, 0, 0.3535], ["La", "4i", 0.1895, 0, 0.0759], ["Zn", "4i", 0.2238, 0, 0.7255], ["Sn", "4i", 0.3625, 0, 0.4153], ["Sn", "4i", 0.4896, 0, 0.8703]], "relaxed_in": "r²SCAN", "starting_structure": "a calculated one from the Alexandria database"}, "ground_state": {"method": "r²SCAN", "program": "dft", "energy_above_hull_meV_per_atom": 55, "band_gap_eV": 0.0, "band_gap_with_spin_orbit_eV": 0.0, "magnetic_order": "none"}, "notes_on_the_results": {"notes": ["The valence and conduction bands overlap, by at least 0.47 eV.", "When HSE06 is made self-consistent with spin–orbit coupling, any gap is still under 0.05 eV."]}, "run_times": {"this_property": ["HSE06 single point with band energies (10 atoms, 81 k-points, bands at 13 k-points): 36 s on 16 vCPUs (AMD EPYC).", "HSE06+SOC single point with band energies (10 atoms, 81 k-points, bands at 4 k-points): 2.9 min on 32 vCPUs (AMD EPYC).", "Together these used 1.7 vCPU-hours."]}}